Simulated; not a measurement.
{"formula": "Ag2HgGeTe4", "space_group": "I-4", "property": "relaxed structure and formation energy", "method": {"name": "r²SCAN+rVV10", "program": "dft", "known_error": "On compounds with a large volume per atom in our tests, it missed measured formation enthalpies by 0.06 eV per atom and volumes by 1.7% on average. Its competing phases and elements may have used any of our builds. Put on one zero, their energies agreed within 0.13 meV per atom in nine of ten, but about one magnetic run in fifty ended in another state."}, "notes": ["A learned potential took the relaxation's first steps, and DFT finished it. No distortion of lower symmetry was looked for, except any that an order of spins or orbitals brings, so the crystal may be unstable against one.", "The hull is built from a list of measured and predicted phases of these elements, in the same method. Most of those were relaxed by a learned potential and then loosely by DFT, which in a few left the potential's cell as it was.", "In our tests the cohesive energies of 22 transition metals missed by 0.4 eV per atom on average, and a compound carries its elements' errors in proportion.", "A label such as Ag1 counts that element's sites, in the structure's order.", "Our list of phases has no other structure of this formula, so none was compared.", "r²SCAN+rVV10 puts Cu's and Ag's filled d levels too high, so such a compound's gap is typically 0.6 to 1.1 eV too narrow, and can close.", "With spin–orbit coupling a gap in r²SCAN+rVV10 is usually too narrow, so it needn't be nearer the real one than the gap without."], "caution": "Some of these results are doubtful; see the notes after them.", "values": {"formation_energy_eV_per_atom": -0.089, "energy_above_hull_meV_per_atom": 7, "cohesive_energy_eV_per_atom": 2.73, "band_gap_eV": 0.1, "gap_is_direct": true, "least_direct_gap_eV": 0.1, "density_g_per_cm3": 6.55, "volume_Å3_per_atom": 31.69, "magnetic_order": "none", "formation_energy_with_spin_orbit_eV_per_atom": -0.09, "band_gap_with_spin_orbit_eV": 0.0, "states_at_fermi_level_with_spin_orbit_per_eV_per_atom": 0.008, "dimensions_of_bonding": 3, "is_polar": false, "nearest_neighbours_Å": {"Ge–Te": 2.62, "Ag–Te": 2.75, "Hg–Te": 2.82}, "neighbours": {"Ag1": "4 Te at 2.75 Å [AgTe₄ tetrahedron]", "Ag2": "4 Te at 2.79 Å [AgTe₄ tetrahedron, angles 107 to 116°]", "Hg": "4 Te at 2.82 Å [HgTe₄ tetrahedron]", "Ge": "4 Te at 2.62 Å [GeTe₄ tetrahedron]", "Te": "1 Ge at 2.62 Å, 2 Ag at 2.75 and 2.79 Å and 1 Hg at 2.82 Å"}, "lowest_mixture_of_other_formulas": [{"formula": "Ag8GeTe6", "space_group": "Pna2_1", "share_of_atoms": 0.469, "formation_energy_eV_per_atom": -0.076, "structure_is_by_analogy": true}, {"formula": "Hg2GeTe4", "space_group": "I-4", "share_of_atoms": 0.438, "formation_energy_eV_per_atom": -0.128, "structure_is_by_analogy": true}, {"formula": "GeTe", "space_group": "R-3m", "share_of_atoms": 0.062, "formation_energy_eV_per_atom": -0.069, "structure_is_from": "Alexandria"}, {"formula": "Te", "share_of_atoms": 0.031}], "energy_above_that_mixture_meV_per_atom": 7}, "structure": {"cell": {"a": 6.38, "c": 12.457}, "sites": [["Ag", "2a", 0, 0, 0], ["Ag", "2c", 0, 0.5, 0.25], ["Hg", "2b", 0, 0, 0.5], ["Ge", "2d", 0, 0.5, 0.75], ["Te", "8g", 0.2333, 0.2568, 0.8696]], "relaxed_in": "r²SCAN+rVV10", "before_relaxation": {"source": "a calculated one, made by putting other elements into a structure from the Materials Project or the Crystallography Open Database and relaxing it with the learned potential PET-OMat", "space_group": "I-4", "cell": {"a": 6.459, "c": 12.801}, "sites": [["Ag", "2a", 0, 0, 0], ["Ag", "2c", 0, 0.5, 0.25], ["Hg", "2b", 0, 0, 0.5], ["Ge", "2d", 0, 0.5, 0.75], ["Te", "8g", 0.2336, 0.255, 0.8695]]}}, "notes_on_the_results": {"notes": ["The values with spin–orbit coupling rest on a further run, with no atom moved. All the others leave it out. The states at the Fermi level that it has with the coupling are averaged over about 0.1 eV, and the mesh of k-points doesn't resolve so few.", "With a gap as narrow as this crystal's, r²SCAN+rVV10 can put the wrong valley lowest, as it does in Ge.", "Through its 4 Te, each Ag shares corners with 4 Ag (Ag–Te–Ag 107°), 4 Hg and 4 Ge. Through its 4 Te, Hg shares corners with 8 Ag and 4 Ge. Through its 4 Te, Ge shares corners with 8 Ag and 4 Hg.", "The formation energy is relative to fcc Ag, solid Hg, diamond Ge and trigonal Te.", "The relaxed crystal is itself among the listed phases, one from our own calculations.", "No moments survive from a start with parallel spins.", "The band gap is direct, at Γ.", "With spin–orbit coupling any gap is at most 0.02 eV."]}, "run_times": {"relaxation_and_ground_state": ["The learned potential PET-MAD, first guess at the structure, which DFT may not use (8 atoms): 18 s on 4 vCPUs (Intel Xeon).", "r²SCAN+rVV10 single point, 6 runs (8 atoms): from 8 s (4×4×4 k-mesh, light settings) to 20 s (6×6×6 k-mesh) on 4 vCPUs (AMD EPYC), summing to 81 s.", "r²SCAN+rVV10 relaxation (8 atoms, 144 k-points, 5 steps): 18 s on 16 vCPUs (AMD EPYC).", "r²SCAN+rVV10 single point with band energies (8 atoms, 5×5×5 k-mesh, bands at 80 k-points): 19 s on 16 vCPUs (Intel Xeon).", "r²SCAN+rVV10 single point with band energies, 2 runs (8 atoms, 5×5×5 k-mesh, bands at 3 k-points): 13 to 15 s each on 4 vCPUs (AMD EPYC).", "r²SCAN+rVV10+SOC single point with band energies (8 atoms, 4×4×4 k-mesh, bands at 9 k-points): 10 s on 16 vCPUs (AMD EPYC).", "r²SCAN+rVV10+SOC single point with density of states (8 atoms, 75 k-points, 600-point k-mesh for the density of states): 91 s on 16 vCPUs (AMD EPYC).", "Together these used 45 vCPU-minutes."]}}